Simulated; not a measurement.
{"formula": "HfMnZn17", "space_group": "R3m", "property": "magnetocrystalline anisotropy and orbital moments", "method": {"name": "r²SCAN with spin–orbit coupling, in the projected form, by second variation, summed by tetrahedra", "program": "dft", "known_error": "On 20 ferromagnetic metals in our tests, given their measured structures and orders, it had the measured easy direction for 16 and the anisotropy constant within a factor of two for 10, but another order can reverse its sign. r²SCAN has no unique form for spins that can tilt. On 60 random magnets with small cells, in the DFT code but with smearing, older PAW data and coarser k-meshes, the spin–orbit part in its multicollinear form, which we trust less, differed from the projected form's by a median of 21%, and had the other sign for 6. In the projected form, second variation came within 10% of self-consistent runs for 56 of the 58 of those that had both."}, "notes": ["With so heavy an element, second variation can be a third off a self-consistent result.", "The anisotropy is for 0 K, and includes the dipolar energy. We haven't tested the orbital moments against measurements.", "The remaining notes are on the crystal's structure and ground state.", "r²SCAN can give a metal moments that are too large, or that the real one lacks, and can choose the wrong order."], "values": {"anisotropy_constant_MJ_per_m3": -0.11, "anisotropy_energy_meV_per_magnetic_atom": -0.19, "easy_plane_at_right_angles_to": "c", "direction_is_clear_of_the_k_point_error": true, "spin_magnetisation_T": 0.17, "orbital_moments_μB": {"spins along c": {"Hf": -0.007, "Mn": 0.006}, "spins along a": {"Hf": -0.008, "Mn": 0.011}}}, "structure": {"cell": {"a": 8.652, "c": 12.966}, "sites": [["Hf", "3a", 0, 0, -0.0008], ["Mn", "3a", 0, 0, 0.2769], ["Zn", "3a", 0, 0, 0.5657], ["Zn", "3a", 0, 0, 0.7667], ["Zn", "9b", 0.1601, 0.8399, 0.1522], ["Zn", "9b", 0.168, 0.832, 0.502], ["Zn", "9b", 0.1691, 0.8309, 0.8409], ["Zn", "18c", 0.0244, 0.3509, 0.3314]], "relaxed_in": "r²SCAN", "starting_structure": "a calculated one from the Alexandria database"}, "ground_state": {"method": "r²SCAN", "program": "dft", "energy_above_hull_meV_per_atom": 37, "magnetic_order": "ferromagnetic"}, "notes_on_the_results": {"notes": ["Spin–orbit coupling is added to the collinear state by second variation. In r²SCAN the spin moments within atomic spheres are Hf 0.07, Mn 4.19 μB.", "The spins lie in the plane at right angles to c. Along c they cost 0.186 meV per magnetic atom more, so K = −0.106 MJ/m³, to within about 0.013 from the k-points and how they are summed.", "In meV per magnetic atom, the energy along a less that along c is made of −0.189 from spin–orbit coupling in second variation with smearing, +0.001 from removing the smearing and +0.002 from the dipolar fields between the atoms (without a sample's shape). Half the change in each element's spin–orbit energy is Hf −0.125, Mn −0.039, Zn −0.024. That splits what two elements cause together equally between them, and would add up to the first part if second order were exact.", "Orbital moments are means over a site's atoms, projected on orthogonalised (Löwdin) atomic orbitals, in second variation, and positive where parallel to the atom's spin.", "The anisotropy field 2|K|/M would be 1.56 T, but no field, magnetic hardness or energy product is given as a value where μ₀M is under 0.2 T.", "The dipolar part is summed over the spin density of the run without spin–orbit coupling. It leaves out each atom's field on itself, taking an atom to be all the points that lie nearest to it. With touching spheres as the atoms, it would be +0.004 meV per magnetic atom, in place of +0.002.", "In its projected form, r²SCAN sees the spin density only along the direction that is being tested, so a tilt of the spins away from that direction has no exchange field.", "The finest k-mesh has 4,725 points. The directions' energies are summed on it by tetrahedra, which have no smearing but converge more slowly with the k-mesh. The density, the spin and orbital moments and the elements' shares have a Gaussian smearing of 0.1 eV. The PAW data and the cutoff, of 528 eV, are the defaults of the DFT code."]}, "run_times": {"this_property": ["r²SCAN single point (19 atoms, 175 k-points, spin-polarised): 34 s on 8 vCPUs (Intel Xeon).", "NumPy and SciPy, dipolar sum over the spin density: 10 s on 8 vCPUs (Intel Xeon).", "r²SCAN single point with force-theorem magnetic anisotropy, continued from the converged state, 2 runs (19 atoms, 175 k-points, spin-polarised): 6.8 min (1,400-point k-mesh for the non-self-consistent bands) and 15 min (4,725-point k-mesh for the non-self-consistent bands) on 8 vCPUs (Intel Xeon).", "Together these used 3.0 vCPU-hours."]}}